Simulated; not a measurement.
{"formula": "Sc6Ir5In", "space_group": "Immm", "property": "Bader charges", "method": {"name": "r²SCAN, with Bader's analysis of the density", "program": "our DFT code", "known_error": "In our tests on over 100 crystals, our DFT code's and VASP's mean charges of an element differed by 0.01 e in the median, and by about 0.3 e at most, in perchlorates, where our DFT code's match a calculation with all the electrons."}, "notes": ["Sites are numbered by element in the order of the structure's list, and are given only where an element's atoms differ by 0.05 e or more.", "A Bader charge is not an oxidation state: in a salt it's usually smaller, and in an alloy it also counts how the atoms share the space.", "Our own script averages the atoms' charges, and gives any maximum of the density on a bond between two like atoms of a non-metal or metalloid to those atoms.", "Electrons between the atoms, as in an electride, count as an atom's unless the density has a maximum there.", "The values leave out spin–orbit coupling."], "structure": {"cell": {"a": 4.629, "b": 6.474, "c": 13.903}, "sites": [["Sc", "4g", 0, 0.2362, 0], ["Sc", "8l", 0, 0.2563, 0.328], ["Ir", "2b", 0, 0.5, 0.5], ["Ir", "4i", 0, 0, 0.1669], ["Ir", "4j", 0.5, 0, 0.3361], ["In", "2c", 0.5, 0.5, 0]], "relaxed_in": "r²SCAN", "starting_structure": "a calculated one from the Alexandria database"}, "values": {"mean_charges_e": {"Sc": 1.61, "Ir": -1.84, "In": -0.49}, "charges_of_unlike_sites_e": {"Ir1": -1.94, "Ir2": -1.73, "Ir3": -1.9}, "mean_basin_volumes_Å3": {"Sc": 9.9, "Ir": 25.5, "In": 21.6}}, "ground_state": {"method": "r²SCAN", "program": "our DFT code", "energy_above_hull_meV_per_atom": 49, "magnetic_order": "none"}, "run_times": {"this_property": ["Our DFT code, r²SCAN single point with Bader charges (12 atoms, 480 k-points): 17 s on 16 vCPUs (Intel Xeon)."]}}